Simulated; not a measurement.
{"formula": "TaMn4Ni15", "space_group": "P4/mmm", "property": "relaxed structure and formation energy", "method": {"name": "r²SCAN", "program": "dft", "known_error": "On magnetic metals in our tests, it missed measured formation enthalpies by 0.08 eV per atom and volumes by 2% on average. Its competing phases and elements may have used any of our builds. Put on one zero, their energies agreed within 0.13 meV per atom in nine of ten, but about one magnetic run in fifty ended in another state."}, "notes": ["A learned potential took the relaxation's first steps, and DFT finished it. No distortion of lower symmetry was looked for, except any that an order of spins or orbitals brings, so the crystal may be unstable against one.", "The values with spin–orbit coupling rest on a further run, with no atom moved and the spins started along c. All the others leave it out.", "The hull is built from a list of measured and predicted phases of these elements, in the same method. Most of those were relaxed by a learned potential and then loosely by DFT, which in a few left the potential's cell as it was.", "In our tests the cohesive energies of 22 transition metals missed by 0.4 eV per atom on average, and a compound carries its elements' errors in proportion.", "The states at the Fermi level are averaged over about 0.1 eV.", "A label such as Mn1 counts that element's sites, in the structure's order.", "The formation energy is relative to bcc Ta, antiferromagnetic δ-Mn (lower in r²SCAN than its usual form) and ferromagnetic fcc Ni.", "Our list of phases has no other structure of this formula, so none was compared.", "r²SCAN can give a metal moments that are too large, or that the real one lacks, and can choose the wrong order."], "caution": "Some of these results are doubtful; see the notes after them.", "structure": {"cell": {"a": 3.575, "c": 17.777}, "sites": [["Ta", "1a", 0, 0, 0], ["Mn", "2g", 0, 0, 0.2049], ["Mn", "2g", 0, 0, 0.4013], ["Ni", "1c", 0.5, 0.5, 0], ["Ni", "2e", 0, 0.5, 0.5], ["Ni", "2h", 0.5, 0.5, 0.2016], ["Ni", "2h", 0.5, 0.5, 0.4009], ["Ni", "4i", 0, 0.5, 0.1025], ["Ni", "4i", 0, 0.5, 0.3023]], "relaxed_in": "r²SCAN", "before_relaxation": {"source": "a calculated one from the Alexandria database", "space_group": "P4/mmm", "cell": {"a": 3.598, "c": 17.9}, "sites": [["Ta", "1a", 0, 0, 0], ["Mn", "2g", 0, 0, 0.2052], ["Mn", "2g", 0, 0, 0.4011], ["Ni", "1c", 0.5, 0.5, 0], ["Ni", "2e", 0, 0.5, 0.5], ["Ni", "2h", 0.5, 0.5, 0.2023], ["Ni", "2h", 0.5, 0.5, 0.4012], ["Ni", "4i", 0, 0.5, 0.1029], ["Ni", "4i", 0, 0.5, 0.3026]]}}, "values": {"formation_energy_eV_per_atom": -0.225, "energy_above_hull_meV_per_atom": 6, "cohesive_energy_eV_per_atom": 4.76, "band_gap_eV": 0.0, "states_at_fermi_level_per_eV_per_atom": 0.46, "unenhanced_sommerfeld_coefficient_mJ_per_K2_per_mol_of_atoms": 1.1, "density_g_per_cm3": 9.36, "volume_Å3_per_atom": 11.36, "magnetic_order": "ferromagnetic", "kind_of_order_is_decided_in_this_method": false, "net_moment_μB_per_formula_unit": 21.91, "formation_energy_with_spin_orbit_eV_per_atom": -0.225, "band_gap_with_spin_orbit_eV": 0.0, "states_at_fermi_level_with_spin_orbit_per_eV_per_atom": 0.46, "dimensions_of_bonding": 3, "is_polar": false, "nearest_neighbours_Å": {"Mn–Ni": 2.49, "Ni–Ni": 2.5, "Ta–Ni": 2.53}, "neighbours": {"Ta": "12 Ni (4 at 2.53 and 8 at 2.55 Å) [cuboctahedron]", "Mn1 and Mn2": "12 Ni at 2.49 to 2.55 Å [cuboctahedron]", "Ni1": "4 Ta at 2.53 Å and 8 Ni at 2.55 Å [cuboctahedron]", "Ni2, Ni3 and Ni4": "4 Mn at 2.50 to 2.53 Å and 8 Ni at 2.50 to 2.53 Å [cuboctahedron]", "Ni5": "8 Ni (2 at 2.51, 4 at 2.53 and 2 at 2.55 Å), 2 Mn at 2.55 Å and 2 Ta at 2.55 Å [cuboctahedron]", "Ni6": "4 Mn (2 at 2.49 and 2 at 2.51 Å) and 8 Ni (2 at 2.50 and 6 at 2.53 Å) [cuboctahedron]"}, "shortest_distances_of_other_pairs_Å": {"Mn–Mn": 3.49, "Ta–Ta": 3.57, "Ta–Mn": 3.64}, "lowest_mixture_of_other_formulas": [{"formula": "MnNi3", "space_group": "Pm-3m", "share_of_atoms": 0.8, "formation_energy_eV_per_atom": -0.203, "structure_is_from": "the Materials Project"}, {"formula": "TaNi3", "space_group": "I4/mmm", "share_of_atoms": 0.2, "formation_energy_eV_per_atom": -0.341, "structure_is_from": "the Materials Project"}], "energy_above_that_mixture_meV_per_atom": 6}, "notes_on_the_results": {"notes": ["The relaxed crystal is itself among the listed phases, one from Alexandria.", "The magnetic order is undecided, since the lowest states are too close to rank with confidence."]}, "run_times": {"relaxation_and_ground_state": ["The learned potential PET-OMat, first guess at the structure, which DFT may not use (20 atoms): 6 s on 4 vCPUs (AMD EPYC).", "r²SCAN single point, 9 runs (20 atoms, spin-polarised): from 28 s (50 k-points) to 3.0 min (144 k-points, light settings) on 4 vCPUs (Intel Xeon), summing to 11 min.", "r²SCAN single point, 27 runs (spin-polarised): from 8 s (20 atoms, 196 k-points, light settings) to 5.7 min (80 atoms, 64 k-points, light settings) on 16 vCPUs, summing to 28 min.", "r²SCAN relaxation (20 atoms, 256 k-points, spin-polarised, 5 steps): 28 s on 16 vCPUs (Intel Xeon).", "r²SCAN single point with band energies (20 atoms, 968 k-points, bands at 124 k-points, spin-polarised): 47 s on 16 vCPUs (AMD EPYC).", "r²SCAN single point with density of states (20 atoms, 98 k-points, 784-point k-mesh for the density of states, spin-polarised): 29 s on 16 vCPUs (Intel Xeon).", "r²SCAN+SOC single point with density of states (20 atoms, 98 k-points, 784-point k-mesh for the density of states): 2.2 min on 16 vCPUs (Intel Xeon).", "Together these used 9.3 vCPU-hours."]}}